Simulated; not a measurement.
{"formula": "Na5Li3Br8", "space_group": "R-3m", "property": "refractive index and optical absorption", "method": {"name": "r²SCAN by independent particles, moved to HSE06's gap, without excitons, local fields, phonons or spin–orbit coupling", "program": "dft", "known_error": "In our tests on 54 crystals with direct gaps over 1.2 eV, it missed the refractive index measured below the gap by 3% on average, while Abbe numbers were about a quarter too high, and absorption near the edge was often only half the measured."}, "notes": ["The onsets rest on HSE06's gap, which is too narrow in such halides, and leave out excitons, which lower a real edge and so take back part of that error. In our tests on five, that gap lay from 1.5 eV under the measured edge of absorption to 0.3 above it.", "The remaining notes are on the crystal's structure and ground state.", "The gap of a halide in r²SCAN is typically 25 to 35% too narrow, by our tests."], "caution": "Some of these results are doubtful; see the notes after them.", "structure": {"cell": {"a": 8.166, "c": 20.096}, "sites": [["Na", "3a", 0, 0, 0], ["Na", "3b", 0, 0, 0.5], ["Na", "9d", 0.5, 0, 0.5], ["Li", "9e", 0.5, 0, 0], ["Br", "6c", 0, 0, 0.2559], ["Br", "18h", 0.1624, 0.8376, 0.5876]], "relaxed_in": "r²SCAN", "starting_structure": "a calculated one from the Alexandria database"}, "values": {"refractive_index_at_long_wavelengths": 1.73, "electronic_permittivity": 2.98, "refractive_index_at_589_nm": 1.75, "birefringence_at_long_wavelengths": 0.001, "birefringence_at_589_nm": 0.001, "abbe_number": 36, "onset_of_direct_absorption_at_1_per_μm_eV": 5.61, "onset_above_band_gap_eV": 0.01, "onset_of_direct_absorption_at_10_per_μm_eV": 6.3, "direct_absorption_at_589_nm_per_μm": 0, "efficiency_of_an_ideal_solar_cell_0.5_μm_thick_by_direct_absorption_percent": 0.0}, "ground_state": {"method": "r²SCAN", "program": "dft", "energy_above_hull_meV_per_atom": 15, "magnetic_order": "none"}, "notes_on_the_results": {"notes": ["Every transition is moved up by 0.40 eV, which makes the least direct gap 5.60 eV, as in HSE06. That is also its band gap.", "The transition across r²SCAN's least direct gap, at Γ, is allowed: its Kane energy 2|p|²/m is 10.90 eV, as a mean over polarisations. That is summed over the 3 transitions within about 0.03 eV of the lowest.", "The polarisations' onsets lie close together: their spread, from where one reaches 1 per μm to where all do, is 0.01 eV.", "Up to 13 eV, the mean ε₂, smoothed by 0.1 eV, has peaks of 6.3 at 8.8 eV and 6.5 at 10.4 eV.", "Spin–orbit coupling, which is left out, narrows the least direct gap by 0.18 eV, and may move the onsets by as much."]}, "run_times": {"this_property": ["HSE06 single point with band energies (16 atoms, 16 k-points, bands at 2 k-points): 24 s on 16 vCPUs (Intel Xeon).", "r²SCAN single point with independent-particle optics (16 atoms, 50 k-points, 127 bands, k·p interpolation between the k-points): 70 s on 4 vCPUs (Intel Xeon).", "r²SCAN single point with independent-particle optics (16 atoms, 50 k-points, 1 k-point for the optics, 41 empty bands): 18 s on 4 vCPUs (Intel Xeon).", "Together these used 12 vCPU-minutes."]}}